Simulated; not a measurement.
{"formula": "Ba2CuZnO2Se2", "space_group": "P3m1", "property": "magnetic ground state among collinear orders", "method": {"name": "r²SCAN", "program": "dft", "known_error": "On metals with no moment on V to Ni or in an f shell in our tests, it told rightly whether a magnet has a net moment or is an antiferromagnet in 4 of 7, gave moments to 7 of 18 that have no magnetic order, and made weak magnets' moments several times too large. Its competing phases and elements may have used any of our builds. Put on one zero, their energies agreed within 0.13 meV per atom in nine of ten, but about one magnetic run in fifty ended in another state."}, "notes": ["The moments are spins alone, and a site's is that within a sphere whose radius is about 0.4 of its atom's shortest bond.", "A label such as O1 counts that element's sites, in the structure's order.", "r²SCAN binds monovalent Cu in oxides too weakly against divalent Cu and the metal, by about 0.1 eV for each Cu atom in our test against measurement. So it makes Cu₂O unstable against CuO and Cu, though the real one is stable.", "r²SCAN can give a metal moments that are too large, or that the real one lacks, and can choose the wrong order."], "caution": "Some of these results are doubtful; see the notes after them.", "values": {"magnetic_order": "ferromagnetic", "kind_of_order_is_decided_in_this_method": false, "net_moment_μB_per_formula_unit": 0.83, "magnetisation_T": 0.054, "site_moments_μB": {"Cu": 0.39, "O1": 0.15, "Se1": 0.16}, "spin_polarisation_at_fermi_level_percent": -63, "list_of_orders": [{"order": "spins opposed in none of the Cu–Cu pairs at 4.14 Å, none at 7.18 Å and all at 12.15 Å", "energy_meV_per_magnetic_atom": -0.1}, {"order": "spins opposed in none of the Cu–Cu pairs at 4.14 Å, none at 7.18 Å and half at 12.15 Å", "energy_meV_per_magnetic_atom": 0.0}, {"order": "parallel spins", "energy_meV_per_magnetic_atom": 0}, {"order": "spins opposed in 2/3 of the Cu–Cu pairs at 4.14 Å, 2/3 at 7.18 Å and all at 12.15 Å (0.3 μB on Cu)", "energy_meV_per_magnetic_atom": 9.9}]}, "structure": {"cell": {"a": 4.144, "c": 12.149}, "sites": [["Ba", "1a", 0, 0, 0], ["Ba", "1b", "1/3", "2/3", 0.4928], ["Cu", "1c", "2/3", "1/3", 0.2219], ["Zn", "1c", "2/3", "1/3", 0.7163], ["O", "1c", "2/3", "1/3", 0.0667], ["O", "1c", "2/3", "1/3", 0.5608], ["Se", "1a", 0, 0, 0.2803], ["Se", "1b", "1/3", "2/3", 0.788]], "relaxed_in": "r²SCAN", "starting_structure": "a calculated one from the Open Quantum Materials Database"}, "ground_state": {"method": "r²SCAN", "program": "dft", "energy_above_hull_meV_per_atom": 95}, "notes_on_the_results": {"notes": ["By their coarse meshes of k-points, the list's energies can be several meV off.", "The polarisation is averaged over about 0.1 eV, and is negative since it favours the minority spin.", "The magnetic order is undecided, since the lowest states are too close to rank with confidence. One of them has opposed spins and no net moment, and the values are for another.", "This is the lowest state found from 11 collinear starts. The list's distances and energies, per Cu, are from rougher runs with fewer k-points, on the structure relaxed from parallel spins. With the full k-points, and relaxed only where that promised a gain, the best other state lies within 0.1 meV per Cu of it. The list leaves out further states, from +9.9 up.", "It isn't a half-metal: the majority spin has a gap of 1.95 eV, but the Fermi level lies 0.19 eV below it."]}}